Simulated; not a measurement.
{"formula": "Gd3Cu4Sn4", "space_group": "Immm", "property": "altermagnetism and spin splitting", "method": {"name": "r²SCAN", "program": "dft", "known_error": "Its classing of a given order agreed with a second analysis for all 137 antiferromagnets in our tests, so it is as sure as the calculated order and structure."}, "notes": ["These values belong to the calculated collinear order, which may well not be the real one, and another order would have others.", "The values leave out spin–orbit coupling.", "The remaining notes are on the crystal's structure and ground state.", "r²SCAN can choose the wrong magnetic order in a metal."], "caution": "The crystal's structure or ground state is in some doubt; see the notes after the results.", "values": {"is_altermagnet": false, "largest_spin_moment_within_a_sphere_μB": 7.13}, "structure": {"cell": {"a": 4.488, "b": 6.937, "c": 14.773}, "sites": [["Gd", "2a", 0, 0, 0], ["Gd", "4j", 0.5, 0, 0.3677], ["Cu", "8l", 0, 0.3151, 0.3306], ["Sn", "4h", 0, 0.2017, 0.5], ["Sn", "4i", 0, 0, 0.2166]], "relaxed_in": "r²SCAN", "starting_structure": "a measured one from the Crystallography Open Database"}, "ground_state": {"method": "r²SCAN", "program": "dft", "energy_above_hull_meV_per_atom": 0, "magnetic_order": "antiferromagnetic", "kind_of_order_is_decided_in_this_method": false}, "notes_on_the_results": {"notes": ["In the calculated order, spins are parallel out to 3.91 Å, and opposed in half of the Gd1–Gd2 pairs at 3.98 Å and in all of the Gd1–Gd1 pairs at 4.49 Å. An element's sites are numbered as they come in the structure. The real crystal's pattern can be another.", "It isn't an altermagnet, since a translation takes one spin's atoms to the other's, which makes the two spins' bands the same at every k-point. None of the orders that were searched is one.", "The remaining notes are on the crystal's structure and ground state.", "The magnetic order is undecided, since the lowest states are too close to rank with confidence."]}}